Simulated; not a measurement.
{"material": "Ni₃Si on c-BN(001)", "family": "contacts to nitride semiconductors", "design": {"semiconductor": "c-BN", "face": "(001)", "contact": "Ni3Si"}, "name": "Ni₃Si on c-BN(001)", "semiconductor": "c-BN", "semiconductor_face": "(001)", "contact": "Ni3Si", "contact_structure": "Cu₃Au type", "contact_space_group": "Pm-3m", "spin": "none, so any magnetic order is left out", "terminating_element": null, "segregated_element": null, "method": "Periodic cells of alternating semiconductor and contact, each with two interfaces and its own orientation of the contact, which takes the strain. The learned potential PET-MAD chose each cell's endings and arrangement. Our DFT code then relaxed all but the semiconductor's middle in r²SCAN (PAW, 480 eV). A barrier joins r²SCAN's Fermi level to the bulk's HSE06 band edges through the electrostatic potential in that middle, with spin–orbit coupling in the valence edge. It and the interface energy are means of the cell's two interfaces. The interface energy is against the bulk semiconductor and the strained contact, whose strain energy is the learned potential's, at the chemical potentials given, which are in the middle of any range that is left free, and against the pure element for any added atoms. That with no reservoir has each cell at the potentials that favour it least, of those that the two crystals allow. A relaxation has settled once its forces are under 0.12 eV/Å and the next step promises under 0.03 eV, or once they are under 0.35 eV/Å and two steps have gained under 0.03 eV.", "check_against_measurements": {"summary": "This method failed its comparison with measurements on such contacts. Against published electron barriers of 13 contacts on GaN and AlN, it was 1.16 eV off (root mean square), though studies of n-type and p-type layers differ by more than that among themselves. Within one study, the difference between two contacts was 1.00 eV off, which is worse than the 0.42 eV of predicting none. AlGaN₂, BN, most compounds and interface energies are unchecked. That comparison came before the search was made to favour stoichiometric faces, and a rerun of most of its cases was still worse than predicting none. The calculated gaps of GaN and AlN are 3.15 and 5.61 eV, against a measured 3.43 (Liu et al., MRS Proceedings) and 6.02 (Physical Review B 82, 075208, 2010). So these values are this method's, and aren't known to be a real contact's.", "properties": {}}, "notes": ["with one cell, the barrier is that of the arrangement found, and another search could give a different one", "every interface is clean and at 0 K; the search lets the outer 3 to 4 Å of each crystal mix, which for a reactive metal can take up most or all of the contact, as that may be only 11 Å thick", "the search is short and can miss the lowest arrangement, and the barriers have no image lowering or band bending", "the k-mesh is shifted to leave out the zone's centre, so states at a band's very edge aren't sampled; a negative barrier means that the Fermi level lies in the band, and its size is rough", "VASP supplied the band edges' small steps from the k-mesh to the true extrema, and the spin–orbit shift", "in choosing the cells, any more or less N than a stoichiometric face has was priced at whichever end of the semiconductor's range of chemical potentials favours it least"], "electron_barrier_eV": 3.44, "hole_barrier_eV": 2.34, "hse06_band_gap_eV": 5.78, "interface_energy_J_per_m2": 3.33, "interface_energy_with_no_reservoir_J_per_m2": 3.69, "values_are": "means over the cells", "cells_without_a_result": 0, "barrier_standard_error_eV": 0.27, "barrier_standard_error_is": "from the 0.27 eV by which such a contact's cells usually scatter", "chemical_potentials_against_the_elements_eV": {"B": -1.32, "N": -1.32, "Ni": -0.29, "Si": -0.87}, "cells": [{"contact_face": "(100)", "contact_strains_percent": [4.3, 4.3], "area_angstrom2": 26.1, "formula": "B36N36Ni26Si10", "electron_barrier_eV": 3.44, "hole_barrier_eV": 2.34, "interface_energy_J_per_m2": 3.33, "k_mesh": [6, 6, 1], "largest_force_eV_per_angstrom": 0.324, "relaxation_settled": true, "thickest_mixed_layer_angstrom": 0.0, "contact_atoms": 36, "contact_atoms_over_3.6_angstrom_from_the_semiconductors": 24, "structure_from_the_learned_potential": {"lattice_angstrom": [[5.11, 0.0, 0.0], [0.0, 5.11, 0.0], [2.57, -2.539, 31.913]], "species": ["Ni", "Ni", "Ni", "Ni", "Si", "Si", "Ni", "Ni", "N", "N", "B", "B", "B", "B", "N", "N", "N", "N", "B", "B", "B", "B", "N", "N", "N", "N", "B", "B", "B", "B", "N", "N", "N", "N", "B", "B", "B", "B", "N", "N", "N", "N", "B", "B", "B", "B", "N", "N", "N", "N", "B", "B", "B", "B", "N", "N", "N", "N", "B", "B", "B", "B", "N", "N", "N", "N", "B", "B", "B", "B", "N", "N", "N", "N", "B", "B", "B", "B", "N", "N", "Ni", "Ni", "Si", "Si", "Ni", "Ni", "Ni", "Ni", "Ni", "Ni", "Si", "Si", "Ni", "Ni", "Ni", "Ni", "Ni", "Ni", "Si", "Si", "Ni", "Ni", "Ni", "Ni", "Ni", "Ni", "Si", "Si"], "cartesian_positions_angstrom": [[5.103, 2.536, -11.145], [2.549, 2.54, -11.205], [2.549, 5.095, -10.928], [5.103, 5.091, -10.873], [3.811, 3.507, -9.513], [1.288, 1.596, -9.506], [3.828, 0.494, -8.754], [1.284, 4.622, -8.751], [3.829, 2.457, -8.078], [1.279, 2.656, -8.078], [2.554, 2.556, -7.232], [0.0, 2.555, -7.24], [5.107, 5.111, -7.197], [2.555, 5.109, -7.195], [0.011, 1.265, -6.316], [5.094, 3.845, -6.318], [2.54, 1.264, -6.314], [2.565, 3.847, -6.312], [1.275, 3.839, -5.41], [3.832, 1.271, -5.411], [3.832, 3.839, -5.403], [1.276, 1.272, -5.403], [3.834, 2.552, -4.517], [1.277, 2.557, -4.516], [3.832, 5.113, -4.507], [1.277, 5.108, -4.507], [2.556, 2.555, -3.611], [2.555, 0.0, -3.606], [5.111, 2.555, -3.61], [5.11, 0.0, -3.606], [2.555, 3.832, -2.71], [2.555, 1.278, -2.71], [5.11, 3.832, -2.71], [5.11, 1.278, -2.71], [3.832, 1.278, -1.807], [3.832, 3.832, -1.807], [1.278, 1.278, -1.807], [1.278, 3.832, -1.807], [3.832, 2.555, -0.903], [3.832, 5.11, -0.903], [1.278, 2.555, -0.903], [1.278, 5.11, -0.903], [0.0, 0.0, 0.0], [0.0, 2.555, 0.0], [2.555, 0.0, 0.0], [2.555, 2.555, 0.0], [0.0, 1.278, 0.903], [0.0, 3.832, 0.903], [2.555, 1.278, 0.903], [2.555, 3.832, 0.903], [1.278, 3.832, 1.807], [1.278, 1.278, 1.807], [3.832, 3.832, 1.807], [3.832, 1.278, 1.807], [1.278, 5.11, 2.71], [1.278, 2.555, 2.71], [3.832, 5.11, 2.71], [3.832, 2.555, 2.71], [2.555, 2.556, 3.606], [2.556, -0.001, 3.605], [0.001, 2.556, 3.61], [0.001, 0.002, 3.611], [2.553, 3.832, 4.507], [2.557, 1.276, 4.504], [0.0, 3.833, 4.515], [-0.004, 1.28, 4.516], [3.826, 3.833, 5.403], [1.284, 1.28, 5.401], [1.283, 3.834, 5.41], [3.826, 1.278, 5.412], [3.818, 2.571, 6.315], [3.818, 5.095, 6.312], [1.288, 2.542, 6.314], [1.29, 0.016, 6.311], [2.553, 2.554, 7.195], [2.555, 0.001, 7.193], [-0.001, 2.556, 7.237], [5.11, 0.002, 7.232], [5.012, 1.277, 8.078], [0.096, 3.836, 8.076], [2.059, 3.838, 8.754], [3.048, 1.27, 8.751], [4.154, 3.85, 9.508], [0.96, 1.264, 9.505], [2.566, 2.556, 10.871], [2.565, 0.002, 10.924], [5.119, 0.002, 11.202], [5.121, 2.558, 11.143], [1.433, 3.767, 12.68], [3.696, 1.345, 12.68], [3.74, 3.804, 12.667], [1.39, 1.31, 12.667], [5.119, 0.0, 14.116], [2.563, 2.555, 14.51], [5.119, 2.556, 14.268], [2.564, 0.0, 14.353], [1.168, 3.95, 15.956], [3.96, 1.161, 15.956], [3.904, 3.892, 15.956], [1.228, 1.218, 15.956], [5.118, -0.0, 17.797], [2.564, 2.555, 17.402], [5.119, 2.554, 17.561], [2.564, -0.001, 17.642], [1.354, 3.686, 19.231], [3.773, 1.422, 19.232], [3.812, 3.73, 19.246], [1.32, 1.379, 19.246]]}, "structure_relaxed_in_r2scan": {"lattice_angstrom": [[5.11, 0.0, 0.0], [0.0, 5.11, 0.0], [2.567, -2.543, 31.824]], "species": ["Ni", "Ni", "Ni", "Ni", "Si", "Si", "Ni", "Ni", "N", "N", "B", "B", "B", "B", "N", "N", "N", "N", "B", "B", "B", "B", "N", "N", "N", "N", "B", "B", "B", "B", "N", "N", "N", "N", "B", "B", "B", "B", "N", "N", "N", "N", "B", "B", "B", "B", "N", "N", "N", "N", "B", "B", "B", "B", "N", "N", "N", "N", "B", "B", "B", "B", "N", "N", "N", "N", "B", "B", "B", "B", "N", "N", "N", "N", "B", "B", "B", "B", "N", "N", "Ni", "Ni", "Si", "Si", "Ni", "Ni", "Ni", "Ni", "Ni", "Ni", "Si", "Si", "Ni", "Ni", "Ni", "Ni", "Ni", "Ni", "Si", "Si", "Ni", "Ni", "Ni", "Ni", "Ni", "Ni", "Si", "Si"], "cartesian_positions_angstrom": [[5.107, 2.548, -11.088], [2.553, 2.549, -11.184], [2.553, 5.104, -10.934], [5.108, 5.103, -10.841], [3.803, 3.54, -9.505], [1.303, 1.571, -9.5], [3.812, 0.535, -8.786], [1.296, 4.584, -8.78], [3.827, 2.476, -8.085], [1.281, 2.639, -8.08], [2.556, 2.559, -7.236], [-0.002, 2.556, -7.246], [5.109, 5.11, -7.202], [2.555, 5.106, -7.194], [0.012, 1.265, -6.325], [5.094, 3.846, -6.326], [2.543, 1.264, -6.326], [2.567, 3.846, -6.315], [1.273, 3.84, -5.42], [3.83, 1.262, -5.417], [3.833, 3.832, -5.412], [1.279, 1.272, -5.412], [3.832, 2.548, -4.517], [1.276, 2.558, -4.514], [3.832, 5.101, -4.504], [1.275, 5.109, -4.503], [2.555, 2.554, -3.613], [2.554, 0.0, -3.607], [5.108, 2.554, -3.612], [5.107, 0.0, -3.607], [2.555, 3.832, -2.71], [2.555, 1.278, -2.71], [5.11, 3.832, -2.71], [5.11, 1.278, -2.71], [3.832, 1.278, -1.807], [3.832, 3.832, -1.807], [1.278, 1.278, -1.807], [1.278, 3.832, -1.807], [3.832, 2.555, -0.903], [3.832, 5.11, -0.903], [1.278, 2.555, -0.903], [1.278, 5.11, -0.903], [0.0, 0.0, 0.0], [0.0, 2.555, 0.0], [2.555, 0.0, 0.0], [2.555, 2.555, 0.0], [0.0, 1.278, 0.903], [0.0, 3.832, 0.903], [2.555, 1.278, 0.903], [2.555, 3.832, 0.903], [1.278, 3.832, 1.807], [1.278, 1.278, 1.807], [3.832, 3.832, 1.807], [3.832, 1.278, 1.807], [1.278, 5.11, 2.71], [1.278, 2.555, 2.71], [3.832, 5.11, 2.71], [3.832, 2.555, 2.71], [2.555, 2.556, 3.612], [2.556, 0.0, 3.612], [-0.0, 2.555, 3.616], [-0.0, 0.002, 3.618], [2.557, 3.832, 4.512], [2.55, 1.279, 4.51], [0.005, 3.832, 4.521], [-0.004, 1.28, 4.523], [3.83, 3.827, 5.414], [1.28, 1.284, 5.415], [1.287, 3.838, 5.424], [3.821, 1.271, 5.422], [3.816, 2.563, 6.327], [3.824, 5.09, 6.324], [1.287, 2.547, 6.326], [1.3, 0.021, 6.322], [2.551, 2.557, 7.205], [2.561, 0.006, 7.199], [-0.002, 2.554, 7.252], [5.117, 0.001, 7.241], [5.03, 1.272, 8.092], [0.083, 3.837, 8.09], [2.026, 3.856, 8.791], [3.086, 1.263, 8.787], [4.129, 3.864, 9.512], [0.988, 1.254, 9.509], [2.564, 2.56, 10.851], [2.564, 0.005, 10.942], [5.119, 0.004, 11.193], [5.119, 2.561, 11.097], [1.444, 3.734, 12.66], [3.684, 1.386, 12.66], [3.731, 3.786, 12.655], [1.397, 1.334, 12.655], [5.119, 0.005, 14.013], [2.564, 2.56, 14.548], [5.119, 2.56, 14.25], [2.564, 0.005, 14.32], [1.127, 3.997, 15.919], [4.002, 1.122, 15.919], [3.912, 3.908, 15.919], [1.216, 1.212, 15.919], [5.119, 0.005, 17.825], [2.564, 2.56, 17.29], [5.119, 2.56, 17.518], [2.564, 0.005, 17.589], [1.39, 3.68, 19.176], [3.739, 1.44, 19.177], [3.79, 3.727, 19.181], [1.339, 1.394, 19.181]]}}], "notes_on_the_results": {"notes": ["the search could add or remove atoms at the chemical potentials given, as if from a reservoir, and the interface energy includes what that gained; had the two crystals been their only source, with pure elements left over, the same cells would give 3.69 J/m², or less if those elements reacted in turn"]}, "run_times": ["structure search with the learned potential PET-MAD (108 atoms): 938 s on 16 vCPUs (AMD EPYC).", "r²SCAN relaxation in our DFT code (108 atoms): 240 s on 16 vCPUs (Intel Xeon).", "r²SCAN single point in our DFT code (108 atoms): 571 s on 16 vCPUs (Intel Xeon)."]}